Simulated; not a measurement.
{"formula": "Ba6ZnIn3", "space_group": "P2_1/m", "property": "a calculation that gave no result", "of": {"calculation": "the spins' linear response", "settings": {"transition": "Curie", "functional": "r2SCAN"}}, "method": {"name": "the spins' linear response, for the crystal as relaxed in r²SCAN", "program": "dft"}, "caution": "The crystal's structure or ground state is in some doubt; see the notes after the results.", "structure": {"cell": {"a": 10.496, "b": 5.946, "c": 13.973, "beta": 112.89}, "sites": [["Ba", "2e", 0.0246, 0.25, 0.4214], ["Ba", "2e", 0.2549, 0.25, 0.9929], ["Ba", "2e", 0.3656, 0.25, 0.3606], ["Ba", "2e", 0.3777, 0.25, 0.6475], ["Ba", "2e", 0.6576, 0.25, 0.1739], ["Ba", "2e", 0.8317, 0.25, 0.8465], ["Zn", "2e", 0.5406, 0.25, 0.9096], ["In", "2e", 0.061, 0.25, 0.7161], ["In", "2e", 0.7398, 0.25, 0.5315], ["In", "2e", 0.9812, 0.25, 0.1454]], "relaxed_in": "r²SCAN", "starting_structure": "a calculated one from the Alexandria database"}, "ground_state": {"method": "r²SCAN", "program": "dft", "energy_above_hull_meV_per_atom": 47, "magnetic_order": "ferromagnetic", "kind_of_order_is_decided_in_this_method": false}, "notes_on_the_results": {"notes": ["The calculation in r²SCAN gave no ordering temperature. The response couldn't be completed, as happens where a moment dies on the finer mesh or the state is unstable, so there are no values.", "The remaining notes are on the crystal's structure and ground state.", "The magnetic order is undecided, since the lowest states are too close to rank with confidence. DFT often gives a metal weak moments that the real one lacks, so this one's may not be real."]}, "run_times": {"this_calculation": ["r²SCAN single point (20 atoms, 24 k-points, spin-polarised, light settings): 34 s on 16 vCPUs (Intel Xeon).", "r²SCAN single point with exchange couplings, stopped by an error (20 atoms, 120 k-points, spin-polarised): 5.4 min on 32 vCPUs (Intel Xeon).", "Together these used 3.0 vCPU-hours."]}}